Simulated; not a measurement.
{"formula": "Cu2GeS3", "space_group": "Cc", "property": "the elastic constants, and the bulk, shear and Young's moduli, in a hybrid", "method": {"name": "small strains in a hybrid, starting from the crystal as relaxed in r²SCANh", "program": "dft", "run_in": "r²SCANh", "as_run": ["The DFT code strained the relaxed crystal in r²SCANh. Its stresses are corrected for a coarse k-mesh by runs of r²SCAN."], "in_general": "The crystal is strained slightly along each independent direction, in the hybrid that relaxed it and its own magnetic order. Each cell's atoms are relaxed on a coarse k-mesh, and r²SCAN's change of stress on a fine one corrects for that, except in a magnetic or correlated insulator, or where a strain nearly closes r²SCAN's gap. The moduli are Hill's means at 0 K. The DFT code relaxes the crystal and each strained cell's atoms, and gives the stresses. Our own scripts combine them and fit the constants."}, "notes": ["The DFT code strained the relaxed crystal in r²SCANh. Its stresses are corrected for a coarse k-mesh by runs of r²SCAN."], "values": {"bulk_modulus_in_GPa": 82, "shear_modulus_in_GPa": 37, "Young's_modulus_in_GPa": 97}, "structure": {"cell": {"a": 6.421, "b": 11.234, "c": 6.422, "beta": 108.77}, "sites": [["Cu", "4a", 0, 0.0858, 0], ["Cu", "4a", 0.0042, 0.2522, 0.4989], ["Ge", "4a", 0.0216, 0.4132, 0.0194], ["S", "4a", 0.3822, 0.0807, 0.1362], ["S", "4a", 0.3815, 0.2448, 0.6241], ["S", "4a", 0.3819, 0.4158, 0.1223]], "relaxed_in": "r²SCANh", "starting_structure": "a calculated one from the Materials Project"}, "notes_on_the_results": {"notes": ["Elastic constants in GPa (atoms relaxed under strains of about 1%, x along a and y in the plane of a and b): C₁₁ = 144, C₁₂ = 55.5, C₁₃ = 47.2, C₂₂ = 146, C₂₃ = 48.0, C₃₃ = 146, C₄₄ = 31.9, C₅₅ = 31.6, C₆₆ = 42.1, C₁₅ = 13.1, C₂₅ = −14.1, C₃₅ = −0.4, C₄₆ = −12.7.", "A polycrystal, by Hill's mean: bulk modulus 81.9 GPa, shear modulus 37.3 GPa, Young's modulus 97.2 GPa, Poisson's ratio 0.30.", "Held at the hybrid's lattice and not its own, and with its atoms relaxed, r²SCAN gives a bulk modulus of 82.1 GPa and a shear modulus of 37.0 GPa."]}, "run_times": {"this_calculation": ["r²SCAN relaxation in a fixed cell for the elastic constants, 9 runs (12 atoms, 294 k-points, 5 steps): 29 to 63 s each on 16 vCPUs (AMD EPYC), summing to 6.1 min.", "r²SCANh relaxation in a fixed cell for the elastic constants, 8 runs (12 atoms, 36 k-points): from 17 s to 66 s (both of those: 3 steps) on 16 vCPUs, summing to 4.1 min.", "r²SCAN single point for the elastic constants, 8 runs (12 atoms, 36 k-points): 17 to 20 s each on 4 vCPUs (AMD EPYC), summing to 2.5 min.", "r²SCAN single point for the elastic constants, 8 runs (12 atoms, 294 k-points): 9 to 38 s each on 16 vCPUs, summing to 2.2 min.", "Together these used 3.5 vCPU-hours."]}}